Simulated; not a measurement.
{"formula": "La2O3", "space_group": "P-3m1", "property": "a dopant's or impurity's charge states, levels and formation energy", "of": {"defect": "interstitial Li"}, "series": ["Guests between the atoms in La2O3 (P-3m1)", "Li between the atoms in different crystals"], "results": {"r²SCAN": {"method": {"name": "r²SCAN supercell at one k-point, searched from several starting structures in PBEsol, corrected for its size, and set against HSE06's band edges, with the energies of the states that are stable or nearly so from a larger supercell of 120 atoms", "program": "VASP 6.6.1 for the supercells and the alignment of the band edges, and our DFT code for the host's permittivities, gap in HSE06 and competing phases, with our own scripts for the search, the relaxations and the size correction", "known_error": "As it's run here, against 10 measured levels of interstitials (all in Si or Ge), this method was 0.08 eV off on average, or 7% of the gap (18% at worst), where guessing mid-gap is 27% off. Any that it didn't find in the gap (2) count as at its edge. That passed our mark. The tests of the method as it's run here weren't blind: the calculation, and our rules for which values count, were refined after results on those cases had been seen, though nothing was fitted to them. Formation energies were checked only for 8 interstitial 3d metals in Si, and were 0.43 eV (16%) from measured ones on average, and mostly too low.", "formation_energies": "They are VASP's, all raised by 0.01 eV, which is our DFT code's difference from it on single points at a charge of +1, each with its own elements. That is because VASP's PAW files here are lighter."}, "values": {"host_band_gap_in_HSE06_eV": 5.28, "stable_charges": [1, 0], "further_charges_may_be_stable": true, "transition_levels": [{"charges": "+1/0", "above_valence_band_eV": null, "below_conduction_band_eV": null}], "formation_energy_with_fermi_level_at_valence_band_top_eV": {"+1": -2.73, "0": null}, "formation_energy_with_fermi_level_in_mid_gap_eV": -0.08, "growth_for_these_energies": {"favours_the_defect": "most", "chemical_potentials_from_elements_at_0_K_eV": {"Li": 0.0}, "in_equilibrium_with": ["elemental Li"]}}, "bader_charges": {"method": "Bader's partition of r²SCAN's density in our DFT code, on VASP's structures and spins, in units of e. They are usually much smaller than formal charges.", "by_the_cell's_charge": {"+1": {"guest": 0.89, "nearest_neighbours": [{"element": "O", "count": 6, "mean_charge": -1.39, "in_the_perfect_crystal": -1.37}]}}}, "second_code": {"method": "Our DFT code repeated the stable states in r²SCAN as single points on VASP's structures and spins, with its own PAW files and its own energies of the elements. It then searched each for a lower electronic state, with the spin free and the atoms held. The structures, the band edges, any change in a larger supercell and any hydrogen-like estimate are taken from the first calculation, so those aren't checked.", "formation_energy_from_the_elements_in_mid_gap": {"VASP_eV": -0.09, "dft_eV": -0.08}, "search_by_charge": {"+1": "It found no state more than 0.05 eV lower."}}}, "HSE06": {"method": {"name": "HSE06 supercell at one k-point, with the atoms relaxed from where r²SCAN left them after a search in PBEsol, and corrected for its size, with r²SCAN's changes of energy in a larger supercell of 120 atoms", "program": "Our DFT code, after the semilocal runs in VASP 6.6.1, with our own scripts for the search, the relaxations and the size correction", "known_error": "As it's run here, against 9 measured levels of interstitials (all in Si or Ge), this method was 0.13 eV off on average, or 12% of the gap (28% at worst), where guessing mid-gap is 26% off. Any that it didn't find in the gap (2) count as at its edge. That missed our pass mark, since it lacked over a fifth of the levels. It gave no value for 1 more. The tests of the method as it's run here weren't blind: the calculation, and our rules for which values count, were refined after results on those cases had been seen, though nothing was fitted to them."}, "values": {"host_band_gap_eV": 5.23, "stable_charges": [1, 0], "further_charges_may_be_stable": true, "transition_levels": [{"charges": "+1/0", "above_valence_band_eV": 4.79, "below_conduction_band_eV": 0.44, "doubt": "One of its states may have a widely spread carrier, so it is less sure"}]}}, "DD-RSH-CAM": {"method": {"name": "DD-RSH-CAM supercell at one k-point, with the atoms relaxed from where r²SCAN left them after a search in PBEsol, and corrected for its size, with r²SCAN's changes of energy in a larger supercell of 120 atoms", "program": "Our DFT code, after the semilocal runs in VASP 6.6.1, with our own scripts for the search, the relaxations and the size correction", "known_error": "As it's run here, against 9 measured levels of interstitials (all in Si or Ge), this method was 0.23 eV off on average, or 20% of the gap (54% at worst), and mostly too high, where guessing mid-gap is 26% off. Any that it didn't find in the gap (2) count as at its edge. That missed our pass mark, since it lacked over a fifth of the levels. It gave no value for 1 more. The tests of the method as it's run here weren't blind: the calculation, and our rules for which values count, were refined after results on those cases had been seen, though nothing was fitted to them."}, "values": {"host_band_gap_eV": 6.23, "stable_charges": [1, 0], "further_charges_may_be_stable": true, "transition_levels": [{"charges": "+1/0", "above_valence_band_eV": 5.48, "below_conduction_band_eV": 0.75, "doubt": "One of its states may have a widely spread carrier, so it is less sure"}]}}}, "agreement": "The functionals r²SCAN, HSE06 and DD-RSH-CAM agree that this defect can turn positive (a donor level), and that it is stable at a charge of +1 and 0. A level counts here however deep it is, and needn't dope the crystal. Further charges may be stable in each. The one level that can be compared is (+1/0): HSE06 and DD-RSH-CAM put it 92% and 88% of the way up their gaps, and differ by 4% of the gap. Levels that aren't settled in r²SCAN are left out of this comparison, and may differ more. These results aren't independent: the hybrids start from r²SCAN's structures and spins, or from each other's, and try no other charge, and r²SCAN takes HSE06's band edges.", "formation_energy_from_the_elements_in_mid_gap": {"about": "The guest comes from its element at 0 K, and any atom that it replaces returns to its own, so no compound limits their chemical potentials. The Fermi level is in the middle of HSE06's gap, and each method has its own lowest charge there. The elements have r²SCAN's structures and magnetic orders in each method, but for weak moments and moves worth under 0.05 eV, and any change that r²SCAN found in a larger supercell is added in each. Unless it's noted otherwise, the r²SCAN and rev-vdW-DF2 values are VASP's, shifted by our DFT code's difference from it on single points in r²SCAN. The HSE06 value comes from the same code and supercells as its levels, with no dispersion forces. The rev-vdW-DF2 value comes from single points in VASP on r²SCAN's structures and spins, at each charge within 0.5 eV of the lowest in r²SCAN. HSE06's and rev-vdW-DF2's formation energies haven't been checked against measurements.", "r²SCAN": {"program": "VASP, shifted towards our DFT code", "charge": 1, "energy_eV": -0.08}, "HSE06": {"program": "our DFT code", "charge": 1, "energy_eV": 0.0, "by_charge_with_fermi_level_at_valence_band_top_eV": {"+1": -2.62, "0": 2.18}}, "rev-vdW-DF2": {"program": "VASP, shifted towards our DFT code", "charge": 1, "energy_eV": -0.05}, "agreement": {"on_the_sign": "too near zero to tell", "spread_eV": 0.08}}, "explaining_quantities": {"about": "These are for the first supercell, and the charges that came out stable, except those whose energy is only an estimate. Each functional relaxes from the last one's structure, and stops once it's predicted to gain under 8 meV more (16 in r²SCAN, after its first step), so distances may be a few hundredths of an Å off its own minimum, or still the last one's. One k-point can split bonds that should be equal, by as much as 6% for a soft centre in a narrow gap, and so a splitting of that size doesn't show a real distortion. A guest's move off its site may be false too. Orbitals are Kohn–Sham ones at the supercell's one k-point, which misses the band edges, and count from that functional's own valence-band top with no correction for the cell's charge, so they aren't transition levels. The nearest atoms needn't all be bonded.", "host_band_edges_on_r²SCAN's_structure_with_the_mean_potentials_aligned": {"r²SCAN": {"valence_band_top_eV": 0.0, "conduction_band_bottom_eV": 4.24}, "HSE06": {"valence_band_top_eV": -0.69, "conduction_band_bottom_eV": 4.59}}, "host_static_permittivity_in_r²SCAN_principal_values": [26.0, 26.0, 26.7], "r²SCAN": {"moments_and_shares": "within VASP's atomic spheres", "by_charge": {"+1": {"no_atom_moved_in_this_functional": true, "nearest_atoms_Å": {"O": [2.32, 2.32, 2.32, 2.34, 2.35, 2.35], "La": [2.86, 2.87, 2.87, 2.88, 2.88, 2.89]}, "largest_move_of_a_host_atom_Å": 0.13, "the_cell's_moment_μB": 0, "highest_filled_orbital": {"eV": -0.04, "percent_on_the_guest": 0}, "lowest_empty_orbital": {"eV": 4.29, "percent_on_the_guest": 0}}}}, "HSE06": {"moments_and_shares": "Hirshfeld's and Voronoi's, in our DFT code", "by_charge": {"+1": {"no_atom_moved_in_this_functional": true, "nearest_atoms_Å": {"O": [2.31, 2.32, 2.32, 2.34, 2.34, 2.35], "La": [2.86, 2.87, 2.87, 2.88, 2.88, 2.88]}, "largest_move_of_a_host_atom_Å": 0.13, "the_cell's_moment_μB": 0, "highest_filled_orbital": {"eV": -0.05, "percent_on_the_guest": 0}, "lowest_empty_orbital": {"eV": 5.34, "percent_on_the_guest": 0}}, "0": {"nearest_atoms_Å": {"O": [2.28, 2.29, 2.32, 2.32, 2.35, 2.36]}, "largest_move_of_a_host_atom_Å": 0.18, "the_cell's_moment_μB": 1, "moment_on_the_guest_μB": 0.0, "highest_filled_orbital": {"eV": 4.1, "percent_on_the_guest": 0}, "lowest_empty_orbital": {"eV": 5.3, "percent_on_the_guest": 0}}, "-1": {"is_settled": false, "nearest_atoms_Å": {"O": [2.27, 2.28, 2.31, 2.32, 2.35, 2.35]}, "largest_move_of_a_host_atom_Å": 0.21, "the_cell's_moment_μB": 0, "highest_filled_orbital": {"eV": 4.26, "percent_on_the_guest": 0}, "lowest_empty_orbital": {"eV": 5.39, "percent_on_the_guest": 0}}}}, "DD-RSH-CAM": {"moments_and_shares": "Hirshfeld's and Voronoi's, in our DFT code", "by_charge": {"+1": {"no_atom_moved_in_this_functional": true, "nearest_atoms_Å": {"O": [2.31, 2.32, 2.32, 2.34, 2.34, 2.35], "La": [2.86, 2.86, 2.86, 2.87, 2.87, 2.88]}, "largest_move_of_a_host_atom_Å": 0.13, "the_cell's_moment_μB": 0, "highest_filled_orbital": {"eV": -0.07, "percent_on_the_guest": 0}, "lowest_empty_orbital": {"eV": 6.36, "percent_on_the_guest": 0}}, "0": {"nearest_atoms_Å": {"O": [2.27, 2.29, 2.31, 2.32, 2.35, 2.36]}, "largest_move_of_a_host_atom_Å": 0.18, "the_cell's_moment_μB": 1, "moment_on_the_guest_μB": 0.0, "highest_filled_orbital": {"eV": 4.45, "percent_on_the_guest": 0}, "lowest_empty_orbital": {"eV": 6.31, "percent_on_the_guest": 0}}, "-1": {"is_settled": false, "nearest_atoms_Å": {"O": [2.26, 2.28, 2.3, 2.32, 2.34, 2.35]}, "largest_move_of_a_host_atom_Å": 0.21, "the_cell's_moment_μB": 0, "highest_filled_orbital": {"eV": 4.62, "percent_on_the_guest": 0}, "lowest_empty_orbital": {"eV": 6.44, "percent_on_the_guest": 0}}}}}, "structure": {"host": {"relaxed_in": "r²SCAN", "relaxed_by": "our DFT code", "cell": {"a": 3.935, "c": 6.127}, "sites": [["La", "2d", "1/3", "2/3", 0.2462], ["O", "1a", 0, 0, 0], ["O", "2d", "1/3", "2/3", 0.6461]], "starting_structure": "a calculated one from the Materials Project"}, "defect_in_r²SCAN": {"supercell_vectors_Å": [[7.871, 0.0, -6.127], [-3.935, 6.816, -6.127], [3.935, 6.816, 6.127]], "the_16_nearest_atoms_from_the_guest_by_charge_Å": {"+1": [["O", 1.85, -1.06, 0.9], ["O", -0.01, -2.14, -0.9], ["O", 1.85, 1.09, -0.9], ["O", -1.88, -1.07, 0.9], ["O", -0.01, 2.17, 0.9], ["O", -1.88, 1.09, -0.9], ["La", 2.03, -1.17, -1.65], ["La", -0.01, -2.34, 1.65], ["La", 2.03, 1.19, 1.65], ["La", -2.05, -1.17, -1.65], ["La", -0.01, 2.36, -1.65], ["La", -2.05, 1.19, 1.65], ["O", -0.02, 0.01, -3.18], ["O", -0.01, 0.01, 3.18], ["O", 3.93, -2.25, -0.89], ["O", 0.0, -4.54, 0.89]]}}}, "notes": {"on all the methods": ["Charges from +1 to −1 were calculated, in a supercell of 60 atoms whose images lie 10.0 Å apart. There, at one mean-value k-point, away from Γ, VASP relaxed 45 defect structures with PBEsol, and then, with r²SCAN, the best at each charge that the defect held. A relaxation stops, often at its first step in the second functional, once it is predicted to gain under 4 meV more in the first or 8 meV in the second (16 after its first step), and that gain is counted. One that runs out of steps may have up to 50 meV left. The size correction (after Kumagai and Oba) uses a static permittivity of 26 to 27 by axis. Of the structures in PBEsol, 36 began from random places, at charges of +1, 0 and −1, and one of these came to no usable end. Where PBEsol left other forms near the best there, the lowest few were relaxed in r²SCAN too. That stage found no clearly lower state that is counted.", "Only its likeliest places and some random ones were calculated, so a lower one may have been missed.", "A guest that takes a host atom's site, and leaves that atom between the others, can count as this defect too, but the search often misses such forms. The values aren't compared with those of the two as separate defects, which may cost less.", "Only the nearest neighbours are listed, so longer bonds may be left out.", "Every value leaves out spin–orbit coupling, which in r²SCAN hardly changes the host's gap.", "The host was relaxed with its symmetry kept. On a coarser k-mesh that both codes took, VASP's gap with the supercell's PAW files differs from our DFT code's in HSE06 by +0.012 eV (+0.2%), and in DD-RSH-CAM by +0.013 eV (+0.2%).", "DD-RSH-CAM's share of exact exchange comes from the electronic permittivity in r²SCAN, and wasn't made self-consistent. Fitted to the screening in the random-phase approximation on r²SCAN's bands, its inverse range is 1.44 Å⁻¹.", "The search can still miss a lower structure. In 91 settled defects of a random sample, twelve further random starting structures at each charge that they held lowered the least energy at some Fermi level by over 0.1 eV in 11, in r²SCAN's first supercell. The median of those falls was 0.4 eV (17% of the gap), and the largest 1.9 eV. Counting unstable charges too, 27 of 424 states fell by over 0.1 eV. This record's values include no such further random structures.", "To scale any error here, 0.1 eV is 1.9% of this crystal's gap in HSE06. The tests and other runs of ours that the methods' notes cite mostly used earlier builds of the programs."], "on r²SCAN": ["Aligned by the mean electrostatic potential, HSE06's valence-band top lies 0.69 eV below r²SCAN's, and its conduction-band bottom 0.35 eV above r²SCAN's, whose gap is 4.24 eV with the supercell's settings. Unless it is said below, a deep level stays put while those edges move, so its depth changes by that edge's shift.", "With r²SCAN, VASP also relaxed the states that are stable or nearly so in a larger supercell, of 120 atoms whose images lie 13.6 Å apart, and corrected them likewise. That changed their energies by 0.00 eV at +1. The results include those changes, while the structures are the first cell's. Any other charge takes the change of the nearest one that was repeated. Counting from the valence-band top, the first cell alone gave (+1/0) not settled.", "The level (+1/0) isn't settled: at a charge of 0, the search for a trapped electron found, as its lowest, one that has at most a quarter of its orbital on any one atom, and whose depth this method can't give. It isn't known whether the defect can turn negative.", "At a charge of +1, it has 6 O at 2.32 to 2.35 Å.", "Much of the conduction-band bottom lies on La, whose 4f levels r²SCAN misplaces, so the defect's levels are less sure than usual.", "These further numbers aren't settled. A state at a charge of 0 isn't counted, since a carrier might trap itself more deeply. If it is counted, then by r²SCAN's own states, at +1, 0 and −1, (+1/0) lies 0.54 eV below the conduction-band bottom. At a charge of 0 the search for a trapped electron found one that is bound by 0.61 eV, but only 12% of it lies on its leading atom. The distortion that traps the electron costs 0.83 eV, so that its light would peak at 3.84 eV.", "These numbers aren't settled, and are only for information. With the Fermi level at the valence-band top, the formation energy came out at 2.53 eV or less at a charge of 0. A bound isn't a run's energy, but that of the next charge with a weakly bound carrier added.", "With the Fermi level less than 2.73 eV above the valence-band top its energy is below zero, so it would form until it had pushed the Fermi level back.", "HSE06 often makes so wide a gap too narrow, by a few tenths of an eV or, in the widest, by over 2 eV, so levels may lie further from one edge or both than is given, and one just inside the true gap may be missed. The edges' error also passes into the formation energies of charged states, and of those with a shallow or localised carrier.", "The chemical potentials rest on energies at 0 K in r²SCAN, by our DFT code, of the elements, the host and any competing phases, each relaxed within its symmetry and searched for lower magnetic states in small cells. Those phases were picked from lists of known and predicted crystals by earlier calculations and learned potentials' estimates, so one may have been missed. Unmeasured cells that seem to be only the host with a little of the guest weren't counted."], "on HSE06": ["Our DFT code then relaxed the perfect cell and three of the defect's structures in HSE06, on the same lattice. The perfect cell's atoms moved by up to 0.01 Å, which gained 0.01 eV, and the defect's structures were given the same moves beforehand. The valence-band top and the gap of 5.23 eV are HSE06's by our DFT code for the crystal's own cell, whose atoms were relaxed likewise, but on a k-mesh and with its symmetry kept. That narrowed the gap by 0.05 eV.", "A carrier that is widely spread in r²SCAN isn't shown to be localised in the hybrid. Such an electron's level is less sure.", "A charge of −1 isn't counted, since its last carriers may belong to the host, and stay near the defect only in so small a cell. But it may be a real state of the defect.", "At each structure's end our DFT code searched for a lower electronic state, with the net spin free. The atoms were held in that search, so it can miss a state that is lower only once they have moved. For the states that count it found none more than 0.03 eV lower.", "With r²SCAN, VASP also relaxed the states that are stable or nearly so in a larger supercell, of 120 atoms whose images lie 13.6 Å apart, and corrected them likewise. That changed their energies by 0.00 eV at +1. HSE06 wasn't run in that cell, and its energies at those charges are given the same changes. Any other charge takes the change of the nearest one that was repeated.", "As the Fermi level rises through the gap, the defect's charge seems to go from +1 to 0, then −1. (+1/0) lies 4.79 eV above the valence-band top and 0.44 eV below the conduction-band bottom. (0/−1) isn't settled, and came out 4.90 eV above the valence-band top and 0.33 eV below the conduction-band bottom.", "Counting from the valence-band top, the study from r²SCAN's energies, in HSE06's gap of 5.28 eV on r²SCAN's structure, has (+1/0) not settled.", "At a charge of +1, it has 6 O at 2.31 to 2.35 Å. At a charge of 0, with one unpaired electron and 71% of the atoms' spin on six La, it has 6 O at 2.28 to 2.36 Å. At a charge of −1, it has 6 O at 2.27 to 2.35 Å.", "The defect's own relaxation in HSE06 gained 0.00 eV at +1, 0.02 eV at 0 and 0.02 eV at −1. At a charge of 0 the hybrid started from a structure that may spread the electron too far in so polar a crystal, so its level may be deeper.", "The following capture's numbers are only for information, and aren't settled, since a carrier has a wide orbital, which so small a cell confines. At a charge of 0 the defect can capture a hole from the valence-band top, which frees 4.79 eV. The atoms then move, by 3.0 amu^½ Å in mass-weighted distance, and give 0.74 eV to phonons, so the emission peaks at 4.05 eV. Of that relaxation, 0.10 eV is the correction for the cell's size, mostly for the ions' polarisation beyond it. The motion and its forces are only those within the cell. By the forces that set off that motion, the phonons' mean energy is 51 meV, and so the Huang–Rhys factor is 15. That makes the band 0.46 eV wide at half its height in the cold, and 0.53 eV at 300 K. The two states' parabolas cross 5.5 eV up, which is the classical barrier to capture without light. Any error in HSE06's gap passes into these energies.", "Much of the conduction-band bottom lies on La, whose 4f levels r²SCAN misplaces, so the defect's levels are less sure than usual. At a charge of −1 the defect has more electrons than its kind usually holds. The extra electrons may be trapped on the host's atoms beside it, and no run shows whether they would be lower if trapped far away.", "HSE06 often makes so wide a gap too narrow, by a few tenths of an eV or, in the widest, by over 2 eV, so levels may lie further from one edge or both than is given, and one just inside the true gap may be missed."], "on DD-RSH-CAM": ["Our DFT code then relaxed the perfect cell and three of the defect's structures in DD-RSH-CAM, on the same lattice. The perfect cell's atoms moved by up to 0.01 Å, which gained 0.03 eV, and the defect's structures were given the same moves beforehand. The valence-band top and the gap of 6.23 eV are DD-RSH-CAM's by our DFT code for the crystal's own cell, whose atoms were relaxed likewise, but on a k-mesh and with its symmetry kept. That narrowed the gap by 0.07 eV. DD-RSH-CAM's share of exact exchange falls from 100% at short range to 22% at long range, which is the inverse of the crystal's electronic permittivity, and is half way between at 0.3 Å.", "A carrier that is widely spread in r²SCAN isn't shown to be localised in the hybrid. Such an electron's level is less sure.", "A charge of −1 isn't counted, since its last carriers may belong to the host, and stay near the defect only in so small a cell. But it may be a real state of the defect.", "At each structure's end our DFT code searched for a lower electronic state, with the net spin free. The atoms were held in that search, so it can miss a state that is lower only once they have moved. For the states that count it found none more than 0.03 eV lower.", "With r²SCAN, VASP also relaxed the states that are stable or nearly so in a larger supercell, of 120 atoms whose images lie 13.6 Å apart, and corrected them likewise. That changed their energies by 0.00 eV at +1. DD-RSH-CAM wasn't run in that cell, and its energies at those charges are given the same changes. Any other charge takes the change of the nearest one that was repeated.", "As the Fermi level rises through the gap, the defect's charge seems to go from +1 to 0, then −1. (+1/0) lies 5.48 eV above the valence-band top and 0.75 eV below the conduction-band bottom. (0/−1) isn't settled, and came out 5.59 eV above the valence-band top and 0.64 eV below the conduction-band bottom.", "Counting from the valence-band top, the study from r²SCAN's energies, in HSE06's gap of 5.3 eV, has (+1/0) not settled.", "At a charge of +1, it has 6 O at 2.31 to 2.35 Å. At a charge of 0, with one unpaired electron and 70% of the atoms' spin on six La, it has 6 O at 2.27 to 2.36 Å. At a charge of −1, it has 6 O at 2.26 to 2.35 Å.", "The defect's own relaxation in DD-RSH-CAM gained 0.00 eV at +1, 0.02 eV at 0 and 0.03 eV at −1. At a charge of 0 the hybrid started from a structure that may spread the electron too far in so polar a crystal, so its level may be deeper.", "The following capture's numbers are only for information, and aren't settled, since a carrier has a wide orbital, which so small a cell confines. At a charge of 0 the defect can capture a hole from the valence-band top, which frees 5.48 eV. The atoms then move, by 3.0 amu^½ Å in mass-weighted distance, and give 0.78 eV to phonons, so the emission peaks at 4.70 eV. Of that relaxation, 0.09 eV is the correction for the cell's size, mostly for the ions' polarisation beyond it. The motion and its forces are only those within the cell. By the forces that set off that motion, the phonons' mean energy is 53 meV, and so the Huang–Rhys factor is 15. That makes the band 0.48 eV wide at half its height in the cold, and 0.54 eV at 300 K. The two states' parabolas cross 7.1 eV up, which is the classical barrier to capture without light. Any error in DD-RSH-CAM's gap passes into these energies.", "Much of the conduction-band bottom lies on La, whose 4f levels r²SCAN misplaces, so the defect's levels are less sure than usual. At a charge of −1 the defect has more electrons than its kind usually holds. The extra electrons may be trapped on the host's atoms beside it, and no run shows whether they would be lower if trapped far away.", "In our tests on oxides of Zn, Cd or main-group metals, DD-RSH-CAM's gap was usually wider than the measured one, in nine of them by 0.7 eV on average. So this gap may be too wide, and levels may lie nearer one edge or both than is given."]}, "run_times": ["HSE06 single point, with a search for lower states, in our DFT code, 2 runs (60 to 61 atoms): 108 to 447 s each on 8 vCPUs (AMD EPYC, Intel Xeon).", "HSE06 relaxation, with a search for lower states, in our DFT code, 5 runs (60 to 61 atoms): 361 to 1,881 s each on 8 vCPUs (AMD EPYC, Intel Xeon).", "HSE06 band edges of the host in our DFT code (5 atoms): 12 s on 16 vCPUs (AMD EPYC).", "HSE06 relaxation of the host's own cell in our DFT code (5 atoms): 23 s on 8 vCPUs (AMD EPYC).", "HSE06 band edges of the host in our DFT code (5 atoms): 26 s on 8 vCPUs (AMD EPYC).", "DD-RSH-CAM single point, with a search for lower states, in our DFT code, 2 runs (60 to 61 atoms): 405 to 1,300 s each on 8 vCPUs (Intel Xeon).", "DD-RSH-CAM relaxation, with a search for lower states, in our DFT code, 5 runs (60 to 61 atoms): 522 to 2,422 s each on 8 vCPUs (AMD EPYC, Intel Xeon).", "DD-RSH-CAM band edges of the host in our DFT code (5 atoms): 14 s on 16 vCPUs (AMD EPYC).", "DD-RSH-CAM relaxation of the host's own cell in our DFT code (5 atoms): 40 s on 8 vCPUs (Intel Xeon).", "DD-RSH-CAM band edges of the host in our DFT code (5 atoms): 98 s on 8 vCPUs (Intel Xeon).", "HSE06 single point of a reference in our DFT code (1 atoms): 10 s on 8 vCPUs (AMD EPYC).", "r²SCAN single point, with a search for lower states, in our DFT code, 2 runs (60 to 61 atoms): 51 to 52 s each on 8 vCPUs (AMD EPYC).", "r²SCAN single point of a reference in our DFT code (1 atoms): 3 s on 8 vCPUs (AMD EPYC)."]}